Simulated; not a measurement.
{"formula": "Ag2CdSnS4", "space_group": "I-42m", "property": "refractive index and optical absorption", "method": {"name": "r²SCAN+rVV10 by independent particles, moved to HSE06's gap, without excitons, local fields, phonons or spin–orbit coupling", "program": "dft", "known_error": "In our tests on 54 crystals with direct gaps over 1.2 eV, it missed the refractive index measured below the gap by 3% on average, while Abbe numbers were about a quarter too high, and absorption near the edge was often only half the measured."}, "notes": ["The onsets share the error of HSE06's gap. In our tests on 80 compounds of Cu or Ag, HSE06 missed the measured gap by 0.35 eV on average, and was usually too narrow.", "The remaining notes are on the crystal's structure and ground state.", "r²SCAN+rVV10 puts Cu's and Ag's filled d levels too high, so such a compound's gap is typically 0.6 to 1.1 eV too narrow, and can close."], "caution": "Some of these results are doubtful; see the notes after them.", "structure": {"cell": {"a": 5.704, "c": 11.89}, "sites": [["Ag", "4d", 0, 0.5, 0.25], ["Cd", "2a", 0, 0, 0], ["Sn", "2b", 0, 0, 0.5], ["S", "8i", 0.24, 0.24, 0.3784]], "relaxed_in": "r²SCAN+rVV10", "starting_structure": "a calculated one from the Alexandria database"}, "values": {"refractive_index_at_long_wavelengths": 2.53, "electronic_permittivity": 6.42, "refractive_index_at_589_nm": 2.69, "refractive_index_at_589_nm_by_polarisation": {"across c": 2.59, "along c": 2.86}, "birefringence_at_long_wavelengths": 0.078, "birefringence_at_589_nm": 0.264, "abbe_number": null, "onset_of_direct_absorption_at_1_per_μm_eV": 1.33, "onset_above_band_gap_eV": 0.02, "onset_of_direct_absorption_at_10_per_μm_eV": 2.59, "direct_absorption_at_589_nm_per_μm": 6.7, "efficiency_of_an_ideal_solar_cell_0.5_μm_thick_by_direct_absorption_percent": 31.9}, "ground_state": {"method": "r²SCAN+rVV10", "program": "dft", "energy_above_hull_meV_per_atom": 14, "magnetic_order": "none"}, "notes_on_the_results": {"notes": ["Every transition is moved up by 0.70 eV, which makes the least direct gap 1.31 eV, as in HSE06. That is also its band gap.", "The transition across r²SCAN+rVV10's least direct gap, at Γ, is allowed: its Kane energy 2|p|²/m is 2.9 eV, as a mean over polarisations (4.3 across c and 0.00 along c). That is summed over the 2 transitions within about 0.03 eV of the lowest.", "Some polarisation reaches 1 per μm at 1.32 eV, and at 1.64 eV all of them do, a spread of 0.33 eV. By axis, it is first reached at 1.32 eV across c and 1.64 eV along c.", "Up to 8 eV, the mean ε₂, smoothed, has peaks of 2.9 at 3.3 eV and 7.6 at 5.7 eV.", "Light of 589 nm lies above the direct gap, so the index there is the real part of a complex one, which we haven't tested and which can change fast with the wavelength. The mean index doesn't rise from 656 nm to 486, where it is 2.71 and 2.70, so it has no Abbe number.", "Sunlight (AM1.5G) offers 35.6 mA/cm² above the band gap of 1.31 eV, of which a film 500 nm thick on a mirror, with no reflection at its front, absorbs 34.2. With only the radiative loss of a perfect absorber with that gap, a film's efficiency would be 31.9%. That is as uncertain as the absorption near the edge.", "The shift exceeds the gap that it corrects, so the strength of the absorption near the edge is uncertain.", "The remaining notes are on the crystal's structure and ground state.", "Another structure of this formula, one from OQMD in space group Pc, lies 7 meV per atom below the crystal."]}, "run_times": {"this_property": ["HSE06 single point with band energies (8 atoms, 75 k-points, bands at 1 k-point): 35 s on 16 vCPUs (AMD EPYC).", "r²SCAN+rVV10 single point with independent-particle optics, 2 runs (8 atoms, 200 k-points): 29 s (1 k-point for the optics, 13 empty bands) and 4.5 min (37 empty bands) on 4 vCPUs (Intel Xeon).", "Together these used 29 vCPU-minutes."]}}